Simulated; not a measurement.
{"formula": "Ba2Ti4O9F2", "space_group": "C2/m", "property": "point defect", "of": {"defect": "Al on Ti's site", "site": ["Ti", "4i", 0.1665, 0, 0.2333]}, "method": {"name": "r²SCAN supercell at one k-point, searched from several starting structures in PBEsol, relaxed in VASP, given its energies by single points in our DFT code, corrected for its size, and set against HSE06's band edges", "program": "VASP 6.6.1 for the supercells' structures, with our DFT code for their energies, our DFT code for the band edges and the permittivity, and pydefect 0.10.1 for the correction", "known_error": "Twenty-four acceptors' levels were 0.26 eV from measured ones on average, and mostly too deep; formation energies were 0.5 eV off for Schottky and Frenkel pairs, nearly all in halides, and a like calculation of neutral oxygen vacancies was 0.8 eV off. All those tests but the oxygen vacancies' had VASP's energies for the supercells, and not our DFT code's. The cells weren't relaxed again in our DFT code, which would usually change the energies only slightly. A capture's relaxation and emission peak are more sensitive to that."}, "notes": ["Each charge's spin was chosen at a k-point that splits degenerate levels, and in PBEsol unless another came close there, so a higher one may be the true one. Only the nearest neighbours are listed, so longer bonds may be left out. In such a compound of Ti, HSE06's gap may be too wide as well as too narrow, and the levels' depths err with it. The edges' error also passes into the formation energies of charged states, and of those with a shallow or localised carrier.", "The remaining notes are on the crystal's structure and ground state.", "The gap in r²SCAN is typically 20 to 30% too narrow, by our tests."], "caution": "Some of these results are doubtful; see the notes after them.", "structure": {"cell": {"a": 14.779, "b": 3.906, "c": 10.372, "beta": 133.64}, "sites": [["Ba", "4i", 0.4267, 0, 0.1461], ["Ti", "4i", 0.1182, 0, 0.5467], ["Ti", "4i", 0.1665, 0, 0.2333], ["O", "2a", 0, 0, 0], ["O", "4i", 0.0618, 0, 0.6602], ["O", "4i", 0.1194, 0, 0.35], ["O", "4i", 0.3045, 0, 0.7565], ["O", "4i", 0.3536, 0, 0.4359], ["F", "4i", 0.2154, 0, 0.0759]], "relaxed_in": "r²SCAN", "starting_structure": "a guess, made by putting other elements into another crystal's structure, and relaxing or resizing it with learned potentials"}, "values": {"host_band_gap_eV": 4.11, "stable_charges": [0, -1], "further_charges_may_be_stable": true, "transition_levels": [{"charges": "0/-1", "above_valence_band_eV": 1.11, "below_conduction_band_eV": 3.0}], "formation_energy_with_fermi_level_at_valence_band_top_eV": {"0": 1.93, "-1": 3.04}, "formation_energy_with_fermi_level_in_mid_gap_eV": 0.98, "growth_for_these_energies": {"favours_the_defect": "most", "chemical_potentials_from_elements_at_0_K_eV": {"Al": -6.63, "Ti": -7.79}, "in_equilibrium_with": ["O₂ gas at 1000 K and 1 bar", "solid BaF₂ from the Materials Project", "solid Ba₂Ti₉O₂₀ from the Materials Project", "solid Ba₄Ti₁₃O₃₀ from the Materials Project", "solid Ba₃Al₂F₁₂ from the Materials Project"]}, "unpaired_electrons": {"0": 1, "-1": 0}, "capture_of_a_carrier": {"charge_before": 0, "captures": "electron", "zero_phonon_line_eV": 3.0, "relaxation_energy_eV": null, "mean_phonon_energy_meV": null, "huang_rhys_factor": null, "classical_barrier_to_nonradiative_capture_eV": null, "emission_peak_if_radiative_eV": null, "emission_width_at_300_K_eV": null}}, "ground_state": {"method": "r²SCAN", "program": "our DFT code", "energy_above_hull_meV_per_atom": 2, "magnetic_order": "none"}, "notes_on_the_results": {"notes": ["Charges from +1 to −1 were calculated, in a supercell of 85 atoms whose images lie 10.4 Å apart. There, at one mean-value k-point, away from Γ, VASP relaxed ten defect structures with PBEsol, and then, with r²SCAN, the best at each charge that the defect held. A relaxation stops, often at its first step in the second functional, once it is predicted to gain under 4 meV more in the first or 8 meV in the second, and that gain is counted. One that runs out of steps may have up to 50 meV left. The size correction (after Kumagai and Oba) uses a static permittivity of 23 to 61 by axis. Of two sites it is on the one that is lowest at a charge of −1, by 0.07 eV in PBEsol. Its other charges were started only there, and on another site its levels may differ.", "Aligned by the mean electrostatic potential, HSE06's valence-band top lies 0.70 eV below r²SCAN's, and its conduction-band bottom 0.52 eV above r²SCAN's, whose gap is 2.90 eV with the supercell's settings. Unless it is said below, a deep level stays put while those edges move, so its depth changes by that edge's shift.", "The formation energies and levels are from single points in our DFT code with r²SCAN, at the same k-point, on the structures that VASP relaxed: the perfect cell's and the defect's at charges of +1, 0 and −1. The elements' energies are our DFT code's too, as the chemical potentials are. The structures, the spins, the orbitals that decide which states count and the relaxation that follows a capture are VASP's. So are r²SCAN's own gap and band edges above, and the energy by which the perfect crystal traps a carrier, which therefore compares only roughly with the energies here.", "At a charge of −1, it has 5 O at 1.85 to 1.95 Å and 1 F at 1.92 Å, where Ti had 5 O at 1.76 to 2.01 Å. At a charge of 0, with one unpaired electron and 66% of the atoms' spin on one O, it has 1 F at 1.88 Å and 5 O at 1.89 to 1.92 Å, where Ti had 5 O at 1.76 to 2.01 Å. At a charge of +1, with two unpaired electrons and 64% of the atoms' spin on two O, it has 1 F at 1.85 Å and 5 O at 1.87 to 1.97 Å, where Ti had 5 O at 1.76 to 2.01 Å.", "These energies put the crystal 2 meV per atom above its competing phases of other formulas, which is within the functional's error, so it is taken as level with them, which narrows the chemical potentials' range or fixes them.", "At a charge of 0 the defect can capture an electron from the conduction-band bottom, which frees 3.00 eV. The energy that the atoms then give to phonons is too sensitive to the small forces that were left on the initial structure, so it isn't given, and nor is what follows from it. Any error in HSE06's gap passes into these energies. The electron is taken from its band's edge, though by this method it first traps itself in this crystal, by 0.30 eV, which would lower the zero-phonon line by as much.", "At a charge of +1, but for the move of the valence-band top to HSE06's, holes are bound hardly more deeply than in the perfect crystal, if at all, and may lie on the host. So that charge isn't counted. Whether a charge more positive than 0 is stable isn't known, since that turns on an energy that this method can't give.", "These numbers aren't settled, and are only for information. With the Fermi level at the valence-band top, the formation energy came out at 1.10 eV at a charge of +1. Counted from the valence-band top, the runs put the level (+1/0) at 0.82 eV.", "F₂ and O₂ are taken as no richer than at 1000 K and 1 bar, and all else is at 0 K. With the Fermi level less than 1.07 eV below the conduction-band bottom its energy is below zero, so it would form until it had pushed the Fermi level back."]}, "run_times": {"this_property": ["Our DFT code, r²SCAN single point (17 atoms, 48 k-points): 12 s on 4 vCPUs (Intel Xeon).", "Our DFT code, HSE06 single point with band energies (17 atoms, 60 k-points, bands at 6 k-points): 3.1 min on 16 vCPUs (Intel Xeon).", "Our DFT code, r²SCAN single point with band energies (17 atoms, 81 k-points, bands at 4 k-points): 19 s on 4 vCPUs (AMD EPYC).", "Our DFT code, r²SCAN DFPT Γ-point phonons, permittivity and Born charges with their ground state (17 atoms, 48 k-points, further k-points of its own for the field's response): 38 s on 16 vCPUs (Intel Xeon).", "pydefect, finite-size charge corrections, 12 runs: 2 to 4 s each on 4 vCPUs, summing to 34 s.", "Our DFT code, r²SCAN single point, 4 runs (85 atoms, 1 k-point): from 15 s to 5.0 min (spin-polarised) on 4 vCPUs (Intel Xeon), summing to 10 min.", "Its runs, timed or not, include those on the perfect crystal, and any on an element, but not those behind its hull of competing phases."]}}